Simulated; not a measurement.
{"formula": "Ba3Mn2PuO9", "space_group": "P-3m1", "property": "plasma frequency and Fermi velocity", "method": {"name": "r²SCAN+U (U = 1.7 eV on Mn and 1 eV on Pu)", "program": "The DFT code and BoltzTraP2 26.3.1", "known_error": "In our tests on 28 metals, its plasma frequencies missed the measured ones by 13% in the median and were mostly too high, most of all in the magnets Fe and FeSn, at 1.7 and 2.6 times the measured."}, "notes": ["The sums over the Fermi surface are at 300 K, without spin–orbit coupling. The plasma frequency is Drude's, unscreened. All electrons are taken to have one mean free path λ, which isn't calculated. Correlations that make electrons heavier are left out.", "In reality an actinide's 5f bands are much changed by spin–orbit coupling and by correlation, which are left out, so these figures are only a rough guide wherever those bands reach the Fermi level.", "These figures depend on the U, and this method can leave a real Mott insulator metallic.", "These are the figures of the magnetic order that is given, and can change much with that order.", "The remaining notes are on the crystal's structure and ground state.", "r²SCAN+U can choose the wrong magnetic order, or give one to a crystal that really has none."], "caution": "Some of these results are doubtful; see the notes after them.", "structure": {"cell": {"a": 5.746, "c": 7.118}, "sites": [["Ba", "1a", 0, 0, 0], ["Ba", "2d", "1/3", "2/3", 0.3101], ["Mn", "2d", "1/3", "2/3", 0.8409], ["Pu", "1b", 0, 0, 0.5], ["O", "3e", 0.5, 0, 0], ["O", "6i", 0.1748, 0.8252, 0.6808]], "relaxed_in": "r²SCAN+U (U = 1.7 eV on Mn and 1 eV on Pu)", "starting_structure": "a calculated one from the Alexandria database"}, "values": {"plasma_frequency_eV": 0.91, "rms_fermi_velocity_1e5_m_per_s": 4.63, "resistivity_times_mean_free_path_1e-16_ohm_m2": 305, "lowest_plasma_frequency_eV": 0.71, "highest_plasma_frequency_eV": 1.21, "resistivity_times_mean_free_path_along_best_axis_1e-16_ohm_m2": 182, "resistivity_times_mean_free_path_along_worst_axis_1e-16_ohm_m2": 458, "spin_polarisation_of_current_percent": 100}, "ground_state": {"method": "r²SCAN+U", "program": "dft", "energy_above_hull_meV_per_atom": 72, "magnetic_order": "ferromagnetic", "kind_of_order_is_decided_in_this_method": false}, "notes_on_the_results": {"notes": ["The plasma frequency is 0.71 eV in the ab plane and 1.21 along c, with a root mean square of 0.91.", "The resistivity times λ is 458 × 10⁻¹⁶ Ω m² in the ab plane and 182 along c, with a harmonic mean of 305.", "The mean plasma frequency is 0.91 eV for the majority spin and 0.00 eV for the minority spin, which add in squares. In these sums the two spins have 0.02 and 0.00 states per eV and atom. With one relaxation time, the current's spin polarisation is 100%, in favour of the majority spin.", "A check of the slopes at some points suggests that the interpolation makes the plasma frequency about 6% too low.", "In this method it has few carriers, whose number rests on a slight overlap of the bands, so these figures are only rough.", "The remaining notes are on the crystal's structure and ground state.", "The ground state's moments on plutonium are the spins alone, without the orbital moments that spin–orbit coupling brings. The real moments on plutonium, and their order, may be quite different, or they may vanish.", "The magnetic order is undecided, since the lowest states are too close to rank with confidence.", "The Mn ions lie on a symmetry axis and, by a rough count from the net moment, may have their d level partly filled, and no run started from a Jahn–Teller distortion that alternates from ion to ion. So r²SCAN+U could have missed a gap that needs such a distortion, or an order of the orbitals or charges.", "The crystal comes out as a metal with its U, which suits insulators: a U favours moments, and an order of charges or orbitals that would open a gap can be missed."]}, "run_times": {"this_property": ["r²SCAN+U single point with band energies, 51 runs (15 atoms, 525 k-points, spin-polarised): from 40 s (bands at 336 k-points) to 2.9 min (bands at 584 k-points) on 16 vCPUs, summing to 92 min.", "BoltzTraP2, band interpolation and Boltzmann transport, 5 runs (15 atoms, 4 bands): from 3 s (55 irreducible k-points) to 32 s (2,206 irreducible k-points) on 4 vCPUs (AMD EPYC), summing to 48 s.", "BoltzTraP2, band interpolation and Boltzmann transport, 2 runs (15 atoms, 4 bands): 3.4 min (6,569 irreducible k-points) and 14 min (14,606 irreducible k-points) on 32 vCPUs (Intel Xeon).", "Together these used 34 vCPU-hours."]}}